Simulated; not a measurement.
{"formula": "KCd2Zn2As2P", "space_group": "R-3m", "property": "band gap", "method": {"name": "HSE06, without phonons or spin–orbit coupling, but for the values that name the coupling", "program": "dft", "known_error": "In our tests on 27 semiconductors to which it gave under 1 eV, HSE06 missed the measured gap by 0.2 eV on average."}, "notes": ["In our tests on 16 gaps under 4 eV, HSE06 with the coupling was 0.2 eV narrower than measured on average, and it can be 1 eV narrower in an ionic crystal."], "structure": {"cell": {"a": 4.198, "c": 37.362}, "sites": [["K", "3a", 0, 0, 0], ["Cd", "6c", 0, 0, 0.1983], ["Zn", "6c", 0, 0, 0.4061], ["As", "6c", 0, 0, 0.2697], ["P", "3b", 0, 0, 0.5]], "relaxed_in": "r²SCAN", "starting_structure": "a calculated one from the Open Quantum Materials Database"}, "values": {"band_gap_eV": 0.91, "gap_type": "direct", "valence_top_at": "Γ", "conduction_bottom_at": "Γ", "least_direct_gap_eV": 0.91, "band_gap_with_spin_orbit_eV": 0.85}, "ground_state": {"method": "r²SCAN", "program": "dft", "energy_above_hull_meV_per_atom": 25, "band_gap_eV": 0.65, "magnetic_order": "none"}, "notes_on_the_results": {"notes": ["The gap with spin–orbit coupling is HSE06's, less the 0.06 eV that the coupling takes from the gap in r²SCAN on this structure."]}, "run_times": {"this_property": ["HSE06 single point with band energies (8 atoms, 100 k-points, bands at 3 k-points): 55 s on 16 vCPUs (Intel Xeon).", "r²SCAN+SOC single point with band energies (8 atoms, 100 k-points, with a search for the band edges over many further k-points): 11 s on 16 vCPUs (Intel Xeon).", "Together these used 18 vCPU-minutes.", "Of these, the runs added for a study of the band edges with spin–orbit coupling (methods run: r²SCAN+SOC) used 2.9 vCPU-minutes.", "A calculation may also rest on runs that weren't added for it."]}}